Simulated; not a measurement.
{"series": "Capture at the (+2/+1) level of Ti_Hf in Hf₀.₅Zr₀.₅O₂ in hafnia's polar orthorhombic form, with Hf and Zr in alternate (001) planes, alone and with a neighbouring defect", "what_changes": "the neighbour", "about": "These values are gathered from the members' own records, and the series may have further members that aren't given here. A pair of members is compared in the methods that have both. The methods disagree on it if two put it in opposite orders, each by more than any stated margin, and it's otherwise too close to tell if one is within that margin. Signs are counted likewise. A percentage is null where the mean size is within the margin. Agreement between methods doesn't show that they're right.", "quantities": [{"quantity": "the level above the valence band, in eV", "methods_and_checks": ["DFT, in supercells of 120 to 224 sites, with the screened hybrid HSE06, r²SCAN with 1/ε∞ of exact exchange (DD-r²SCAN), the middle-range hybrid HISS and plain r²SCAN. Each has its own band edges and its own curves, along the line between the two charges' minima. A small v is a vacancy. HSE06's levels passed their lab check, missing 55 measured ones, mostly in Si, Ge and GaN, by 0.13 eV on average (10% of the gap), while HISS's and r²SCAN's failed it. HSE06's differences within a host missed by 0.14 eV, nearly their own mean size, its only three in oxides were about 0.4 eV too shallow, and no gate oxide or silicon nitride was checked."], "members": [{"member": "Ti_Hf", "note": "Its own record has further notes. It's outside the gap in r²SCAN. The search for starts, in HSE06 or r²SCAN, met a state well under its own lowest Ti_Hf(+2), at this charge or another, in which the host had rearranged further or another defect had formed. That state wasn't taken as a start. The search for starts, in HSE06 or r²SCAN, met a state well under its own lowest Ti_Hf(+1), at this charge or another, in which the host had rearranged further or another defect had formed. That state wasn't taken as a start.", "HSE06": 0.44, "DD-r²SCAN": 0.82, "HISS": 0.93}, {"member": "Ti_Hf–H_i", "note": "Its own record has further notes. It's outside the gap in r²SCAN. The search for starts, in HSE06 or r²SCAN, met a state well under its own lowest Ti_Hf–H_i(+2), at this charge or another, in which the host had rearranged further or another defect had formed. That state wasn't taken as a start.", "HSE06": 0.55, "DD-r²SCAN": 0.9, "HISS": 0.98, "r²SCAN": -0.09}, {"member": "C_O–Ti_Hf", "note": "It lies on site 2 of O's 4 kinds (2 Hf and 1 Zr at a mean 2.11 Å in the crystal). +1 is never the stable charge. Its own record has further notes. In C_O–Ti_Hf(+2), C has left its site.", "HSE06": 3.56, "DD-r²SCAN": 3.78, "HISS": 4.18, "r²SCAN": 2.59}, {"member": "F_O–Ti_Hf", "note": "It lies on site 1 of O's 4 kinds (1 Hf and 2 Zr at a mean 2.11 Å in the crystal). Its own record has further notes. It's outside the gap in r²SCAN.", "HSE06": 0.61, "DD-r²SCAN": 0.97, "HISS": 1.06, "r²SCAN": -0.04}, {"member": "Al_Zr–Ti_Hf", "note": "Its own record has further notes. It's outside the gap in r²SCAN. The search for starts, in HSE06 or r²SCAN, met a state well under its own lowest Al_Zr–Ti_Hf(+2), at this charge or another, in which the host had rearranged further or another defect had formed. That state wasn't taken as a start. The search for starts, in HSE06 or r²SCAN, met a state well under its own lowest Al_Zr–Ti_Hf(+1), at this charge or another, in which the host had rearranged further or another defect had formed. That state wasn't taken as a start.", "HSE06": 0.44, "DD-r²SCAN": 0.85, "HISS": 0.96, "r²SCAN": -0.16}, {"member": "Ga_Hf–Ti_Hf", "note": "Its own record has further notes. It's outside the gap in r²SCAN. The search for starts, in HSE06 or r²SCAN, met a state well under its own lowest Ga_Hf–Ti_Hf(+2), at this charge or another, in which the host had rearranged further or another defect had formed. That state wasn't taken as a start. The search for starts, in HSE06 or r²SCAN, met a state well under its own lowest Ga_Hf–Ti_Hf(+1), at this charge or another, in which the host had rearranged further or another defect had formed. That state wasn't taken as a start.", "HSE06": 0.41, "DD-r²SCAN": 0.82, "HISS": 0.94, "r²SCAN": -0.25}, {"member": "La_Hf–Ti_Hf", "note": "Its own record has further notes. It's outside the gap in r²SCAN. The search for starts, in HSE06 or r²SCAN, met a state well under its own lowest La_Hf–Ti_Hf(+2), at this charge or another, in which the host had rearranged further or another defect had formed. That state wasn't taken as a start. The search for starts, in HSE06 or r²SCAN, met a state well under its own lowest La_Hf–Ti_Hf(+1), at this charge or another, in which the host had rearranged further or another defect had formed. That state wasn't taken as a start.", "HSE06": 0.51, "DD-r²SCAN": 0.9, "HISS": 1.01, "r²SCAN": -0.16}]}, {"quantity": "the mean of the two charges' relaxation energies, in eV"}, {"quantity": "the classical barrier to capturing an electron, in eV, where the level is in the gap and the curves give one under 2.5", "methods_and_checks": ["DFT, in supercells of 120 to 224 sites, with the screened hybrid HSE06, r²SCAN with 1/ε∞ of exact exchange (DD-r²SCAN), the middle-range hybrid HISS and plain r²SCAN. Each has its own band edges and its own curves, along the line between the two charges' minima. A small v is a vacancy. These missed their lab check: half of 16 in HSE06 were 0.12 to 2.3 eV where the measured activation energy is under 0.09, so a high one doesn't show that the real capture is slow."], "members": [{"member": "Ti_Hf", "note": "Its own record has further notes. HSE06's is over 2.5."}, {"member": "Ti_Hf–H_i", "note": "Its own record has further notes."}, {"member": "C_O–Ti_Hf", "note": "It lies on site 2 of O's 4 kinds (2 Hf and 1 Zr at a mean 2.11 Å in the crystal). +1 is never the stable charge. Its own record has further notes. In C_O–Ti_Hf(+2), C has left its site. DD-r²SCAN's and HISS's rest on an extended curve. In HSE06 and r²SCAN the carrier moves to other atoms on the way to the conduction band, and the curves follow it.", "DD-r²SCAN": 0.03, "HISS": 0.04, "r²SCAN": 0.03}, {"member": "F_O–Ti_Hf", "note": "It lies on site 1 of O's 4 kinds (1 Hf and 2 Zr at a mean 2.11 Å in the crystal). Its own record has further notes."}, {"member": "Al_Zr–Ti_Hf", "note": "Its own record has further notes. HSE06's is over 2.5."}, {"member": "Ga_Hf–Ti_Hf", "note": "Its own record has further notes. HSE06's is over 2.5."}, {"member": "La_Hf–Ti_Hf", "note": "Its own record has further notes. HSE06's is over 2.5."}]}, {"quantity": "the classical barrier to capturing a hole, in eV, where the level is in the gap and the curves give one under 2.5", "methods_and_checks": ["DFT, in supercells of 120 to 224 sites, with the screened hybrid HSE06, r²SCAN with 1/ε∞ of exact exchange (DD-r²SCAN), the middle-range hybrid HISS and plain r²SCAN. Each has its own band edges and its own curves, along the line between the two charges' minima. A small v is a vacancy. These missed their lab check: half of 16 in HSE06 were 0.12 to 2.3 eV where the measured activation energy is under 0.09, so a high one doesn't show that the real capture is slow."], "members": [{"member": "Ti_Hf", "note": "Its own record has further notes. DD-r²SCAN's rests on an extended curve.", "DD-r²SCAN": 0.05, "HISS": 0.05}, {"member": "Ti_Hf–H_i", "note": "Its own record has further notes. HSE06's and DD-r²SCAN's rest on an extended curve.", "DD-r²SCAN": 0.02, "HISS": 0.03}, {"member": "C_O–Ti_Hf", "note": "It lies on site 2 of O's 4 kinds (2 Hf and 1 Zr at a mean 2.11 Å in the crystal). +1 is never the stable charge. Its own record has further notes. In C_O–Ti_Hf(+2), C has left its site."}, {"member": "F_O–Ti_Hf", "note": "It lies on site 1 of O's 4 kinds (1 Hf and 2 Zr at a mean 2.11 Å in the crystal). Its own record has further notes. HSE06's and DD-r²SCAN's rest on an extended curve.", "HSE06": 0.08, "DD-r²SCAN": 0.02, "HISS": 0.02}, {"member": "Al_Zr–Ti_Hf", "note": "Its own record has further notes. DD-r²SCAN's rests on an extended curve.", "DD-r²SCAN": 0.02, "HISS": 0.03}, {"member": "Ga_Hf–Ti_Hf", "note": "Its own record has further notes. DD-r²SCAN's rests on an extended curve.", "DD-r²SCAN": 0.04, "HISS": 0.05}, {"member": "La_Hf–Ti_Hf", "note": "Its own record has further notes. DD-r²SCAN's rests on an extended curve.", "DD-r²SCAN": 0.04, "HISS": 0.05}]}]}